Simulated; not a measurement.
{"formula": "AgFeO4", "space_group": "P-1", "property": "band gap and magnetic moments under pressure", "method": {"name": "r²SCAN+U (U = 2.5 eV on Fe), from cells of slightly less and more volume with the shape and atoms relaxed, at 0 K", "program": "dft", "known_error": "In our tests of r²SCAN on nine mostly stiff crystals without moments, the gap's dE/d ln V was on average 1.0 eV from the measured one and its dE/dP 7 meV per GPa, though a soft crystal's error per GPa can be many times that, and those tests say nothing of a magnet's slopes."}, "notes": ["The remaining notes are on the crystal's structure and ground state.", "In our tests on oxides, the gap in r²SCAN with a U missed measured ones by 0.5 eV on average, and was about as often too wide as too narrow.", "r²SCAN+U can choose the wrong magnetic order, or give one to a crystal that really has none."], "caution": "Some of these results are doubtful; see the notes after them.", "values": {"gap_slope_with_pressure_meV_per_GPa": 4.9, "gap_slope_with_log_volume_eV": -0.34, "least_direct_gap_slope_with_log_volume_eV": 0.08, "log_moment_slope_with_log_volume": 0.24, "hydrostatic_bulk_modulus_GPa": 69.1}, "structure": {"cell": {"a": 4.753, "b": 5.1, "c": 6.334, "alpha": 84.99, "beta": 69.23, "gamma": 88.33}, "sites": [["Ag", "2i", 0.1777, 0.3756, 0.1474], ["Fe", "2i", 0.4823, 0.2353, 0.6027], ["O", "2i", 0.053, 0.9625, 0.9012], ["O", "2i", 0.2254, 0.5256, 0.6144], ["O", "2i", 0.3232, 0.0768, 0.4179], ["O", "2i", 0.4489, 0.698, 0.1345]], "relaxed_in": "r²SCAN+U (U = 2.5 eV on Fe)", "starting_structure": "a calculated one from the Alexandria database"}, "ground_state": {"method": "r²SCAN+U", "program": "dft", "energy_above_hull_meV_per_atom": 170, "band_gap_eV": 0.15, "magnetic_order": "antiferromagnetic"}, "notes_on_the_results": {"notes": ["With 1% less and more volume (steps of 0.01 in ln V), and the shape and atoms relaxed, in the same magnetic order, the pressure changes by +0.71 and −0.67 GPa, which is a bulk modulus of 69.1 GPa. Each 1% of volume changes a by 0.29%, b by 0.20% and c by 0.52%, and the angles too.", "The r²SCAN+U gap changes by +4 meV when squeezed and by −3 meV when stretched, so dE/d ln V is −0.34 eV and dE/dP is 4.9 meV per GPa.", "The least direct gap changes by 0 meV when squeezed and by +1 meV when stretched, so its dE/d ln V is 0.08 eV and its dE/dP is −1.1 meV per GPa.", "The integral of the spin density's size, which is 0.82 μB per atom, changes by −0.24% when squeezed and by +0.24% when stretched, so d ln m/d ln V is 0.24.", "A slope of under 1 eV in the volume is within the method's error, so even its sign is unsure.", "The remaining notes are on the crystal's structure and ground state.", "The crystal holds O₂ or O₃ units that are hardly reduced. They gain from oxygen's fitted energy without having reacted, so it looks more stable than it is."]}, "run_times": {"this_property": ["r²SCAN+U relaxation in a fixed cell, 11 runs (24 atoms, 144 k-points, spin-polarised): from 42 s (2 steps) to 5.2 min (6 steps) on 16 vCPUs (Intel Xeon), summing to 23 min.", "r²SCAN+U single point with band energies, 3 runs (24 atoms, 144 k-points, bands at 261 k-points, spin-polarised): 54 s to 1.8 min each on 16 vCPUs (Intel Xeon), summing to 4.2 min.", "Together these used 7.3 vCPU-hours."]}}